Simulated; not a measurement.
{"material": "amorphous Si₅₁Li₃₄Ge₁₅ oxide", "nominal_atomic_percent": {"Ge": 6.02, "Li": 13.65, "O": 59.84, "Si": 20.48}, "how_its_cells_were_made": "The learned potential PET-MAD-S 1.6 cooled 6 melts of about 102 atoms (starting temperature 4000 to 4400 K) at 110 to 120 K/ps, with its pressure corrected to DFT's, to 45% of their starting temperature, and then to 300 K in a few ps. VASP, in r²SCAN+rVV10 without spin, then relaxed each glass's atoms and volume at 0 K. Springs kept the hot anions from pairing. So fast a quench leaves more disorder than a real glass has, and the composition may really crystallise or unmix.", "cell": "Number 4 of 6. One cell's values scatter about the glass's.", "atoms_in_the_cell": {"Ge": 6, "Li": 14, "O": 61, "Si": 21}, "structure": {"method": "A learned potential's quench, last relaxed in r²SCAN+rVV10 by our DFT code.", "cubic_cell_side_angstrom": 11.003, "positions_angstrom": {"Ge": [[1.24, 9.82, 0.99], [3.68, 6.57, 3.45], [1.27, 4.74, 2.41], [9.5, 1.07, 5.17], [3.21, 7.38, 6.46], [2.2, 2.22, 0.68]], "Li": [[2.79, 10.87, 7.21], [7.83, 8.18, 2.85], [8.13, 6.63, 4.96], [9.99, 2.36, 7.7], [5.58, 9.81, 8.48], [9.47, 6.45, 10.57], [5.39, 1.54, 9.92], [0.79, 9.36, 7.48], [7.39, 4.07, 7.34], [5.15, 10.91, 5.67], [11.0, 6.38, 4.9], [6.79, 9.18, 5.55], [1.57, 8.63, 3.7], [10.56, 7.75, 2.19]], "O": [[4.55, 2.83, 8.42], [2.49, 8.81, 7.0], [8.77, 9.01, 9.1], [4.32, 4.97, 9.91], [10.29, 10.58, 4.89], [1.27, 0.02, 8.21], [9.47, 6.61, 8.46], [4.31, 8.02, 2.78], [8.65, 10.72, 0.07], [4.98, 10.28, 1.7], [6.52, 10.54, 7.0], [4.95, 5.48, 3.91], [3.62, 2.64, 10.75], [0.87, 0.1, 2.23], [7.47, 1.05, 9.04], [6.67, 3.82, 10.48], [1.25, 8.36, 1.82], [4.41, 8.4, 10.94], [2.15, 3.93, 8.86], [5.53, 9.82, 4.31], [8.35, 6.43, 3.01], [7.2, 2.93, 1.92], [7.54, 7.7, 7.05], [9.19, 3.89, 3.25], [9.53, 5.9, 5.88], [2.76, 10.44, 0.36], [3.03, 10.29, 3.51], [6.79, 3.65, 4.4], [1.12, 4.05, 4.0], [10.07, 0.97, 9.18], [9.16, 4.01, 7.83], [8.32, 8.74, 4.6], [1.76, 1.45, 4.44], [1.13, 1.53, 10.53], [1.86, 3.39, 6.36], [6.48, 2.21, 6.94], [6.23, 6.37, 10.93], [6.41, 5.46, 8.41], [5.75, 7.82, 8.77], [1.23, 3.63, 1.09], [10.62, 2.38, 5.52], [10.91, 8.12, 4.32], [2.63, 7.07, 4.78], [8.76, 4.84, 0.84], [4.98, 10.79, 9.99], [2.71, 5.7, 2.29], [8.77, 1.03, 6.76], [6.96, 8.83, 10.97], [9.38, 8.08, 0.6], [0.46, 5.36, 7.47], [9.94, 8.76, 6.77], [8.76, 2.34, 10.93], [10.81, 5.73, 2.29], [8.32, 1.53, 3.97], [2.94, 1.67, 2.15], [2.99, 5.77, 7.18], [6.57, 5.62, 6.06], [4.96, 7.44, 6.46], [4.05, 1.1, 6.47], [0.28, 10.05, 10.54], [4.67, 3.72, 5.9]], "Si": [[5.71, 4.66, 5.07], [8.55, 9.12, 10.73], [4.83, 2.41, 6.85], [2.15, 0.6, 3.11], [7.85, 3.5, 0.55], [1.87, 4.64, 7.42], [9.22, 5.28, 2.4], [8.73, 0.98, 10.08], [4.32, 10.02, 0.21], [9.81, 8.99, 5.08], [5.82, 7.86, 10.4], [0.56, 0.35, 9.57], [1.12, 2.8, 5.05], [5.92, 5.15, 9.94], [7.86, 2.98, 3.41], [7.28, 0.86, 7.41], [6.18, 6.8, 7.39], [4.53, 9.62, 3.12], [8.93, 8.03, 7.83], [9.83, 5.37, 7.34], [3.59, 3.61, 9.47]]}}, "density": {"method": "The volume that VASP's r²SCAN+rVV10 gave after the learned potential's quench.", "known_error": "It was 4% from the measured density (root mean square) in 45 oxide glasses and dense films.", "g_per_cm3": 2.62}, "thermal_conductivity": {"method": "Calculated by the harmonic theory of Allen and Feldman, in r²SCAN+rVV10 without spin, by our plane-wave PAW DFT code. That relaxed the cell's atoms again at its volume, to 0.003 eV/Å, and found its force constants by perturbation theory, at 500 eV and Γ. They were interpolated to 4×4×4 wavevectors, with the long-ranged forces of the Born charges. A mode's diffusivity sums its couplings to the others by the heat flux, and we gave that sum's delta function a Gaussian's standard deviation of 1.4 meV, which is four spacings of the lower half of the modes. The modes have Bose–Einstein statistics, and the structure is frozen at every temperature. Anharmonicity, the long free paths of sound waves, any electrons' heat and a film's interfaces are left out.", "known_error": "It usually reads low, and it failed its check on films. For about 55 bulk oxide glasses at room temperature, it gave a median 0.8 of the measured value, and 0.65 to 1.1 for eight in ten. About a quarter of those were measured as diffusivities, which we multiplied by our own heat capacities. For 19 oxide and nitride films the median was 0.8 too, but that range was 0.5 to 1.6, and it predicted the changes between one laboratory's films no better than assuming none. In–Zn and In–Ga–Zn oxides read 0.45 to 0.75, and no oxide of Hf or Zr could be checked. Other temperatures are nearly unchecked, and the cold values can be much lower still, as Si₃N₄'s was at 100 K.", "at_300_k_w_per_m_k": 0.847, "along_x_y_and_z_at_300_k_w_per_m_k": [0.806, 0.863, 0.872], "by_temperature_w_per_m_k": {"100 K": 0.435, "150 K": 0.601, "200 K": 0.712, "250 K": 0.79, "300 K": 0.847, "400 K": 0.923, "500 K": 0.971, "600 K": 1.0}}, "dielectric_response": {"method": "Perturbation theory in r²SCAN+rVV10 by our DFT code, on a shifted 2×2×2 mesh, with the ions' part from the harmonic modes at Γ. One soft mode can dominate that part in a cell.", "known_error": "These weren't themselves checked against measurements. In 356 oxide cells both constants were a median 2% above those of a method in VASP, whose static constant erred by about 25% against measured oxides. That one was 1.6 to 1.8 times too high for five of nine films with much La or Zr, and only 0.4 to 0.6 of the four highest measured constants, those of Nb₂O₅, SrTa₂O₆, LaLuO₃ and a bismuth borate.", "electronic_dielectric_constant": 2.39, "static_dielectric_constant": 5.98, "mean_born_charges_e": {"Ge": 3.2, "Li": 1.06, "O": -1.65, "Si": 3.16}}, "run_times": ["r²SCAN+rVV10 relaxation, perturbation theory with a field and Allen–Feldman sums in our DFT code (102 atoms): 420 s on 16 vCPUs (AMD EPYC)."]}